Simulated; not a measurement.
{"material": "Li3Al2", "space_group": "R-3m (166)", "method": "Plane-wave PAW DFT in our DFT code, on a perfect, fully ordered crystal, which may really be disordered, or stable only at another pressure or temperature. The main method, r²SCAN, relaxed it at 0 K within its space group, and searched its primitive cell for a lower electronic or magnetic state. Its Fermi surface is in r²SCAN, PBEsol, LAK (the meta-GGA of Lebeda, Aschebrock and Kümmel) and HSE06, all from that structure and any moments, with no further search. Spin–orbit coupling is left out unless it's named. The interpolated bands were cut into sheets at a row of energies, for a thermal mean at 295 K, and Chambers's formula was summed over the electrons' semiclassical orbits on them, without magnetic breakdown. Except in any section on phonons, the scattering isn't calculated. Every state is assumed to have either the same mean free path λ or the same relaxation time, whose size then cancels from the weak-field Hall coefficient.", "definitions": "The Hall tensor R is that of E = (R B) × J, and is negative for electrons. Its mean is a third of its trace. The Hall density is 1/|eR|, from that mean, and counts the carriers only for a single round pocket. ρλ is the resistivity times an equal path, and its mean is that of the mean conductivity. The Hall mobility is the size of the mean R over the mean resistivity, so in an anisotropic metal it mixes directions. It's left out where the anisotropy is extreme, or puts it above the mobility for every choice of axes. The ballistic conductance is per area of the named plane. x lies along a, y in the plane of a and b, and z at right angles to both.", "tests": "Our tests, as shares of a Hall tensor's largest component (or of 0.5e-10 m³/C, if that is more), for assumed scattering: in the main method, finer meshes and sheets moved about 4,000 metals' tensors at 0 K by a median 0.3%, about one in 100 by over 10%, and the worst by 56%. Our own sum over the triangles stands in for the orbits where the usual sheets failed, where ρλ differs over tenfold between directions, or where the tensors at 0 and 295 K lie very far apart. In PBEsol, VASP with BoltzTraP2 repeated 131 cells of up to 8 atoms within a median 2.5% for equal paths and 5% for equal times, though a tenth were over about 20% off, and the worst 73%. The finer settings moved the mean transverse magnetoresistance at 100 T nm by a median 0.3% of itself and up to 20%, where it's over 0.001%. HSE06's k-mesh is twice as coarse as the others', and neither it nor the phonons' meshes were tested.", "lab_check": "Our Hall coefficients missed their lab check, which was fixed beforehand for equal paths. In 15 nonmagnetic compounds at room temperature, two of them silicides and none an aluminide, the main method's differed from the measured ones by a median 59%, with one sign wrong, and 5 of 14 elements' signs were wrong too. For equal times the compounds' differed by 57%, with no sign wrong. With the phonons' own scattering they differed by 39%, with no sign wrong, in the 14 that gave a value. Most of the measurements are of films or were read off figures, and three doubtful ones were left out. Other studies of three of our worst misses, which we looked for only afterwards, differ from those used by up to tenfold and lie nearer to ours, so these figures may overstate our errors up to twofold.", "series": ["The Al–Li system: Hall coefficients", "Crystals in R-3m with 1+2 Li and 2 X in the primitive cell: Hall coefficients"], "with_the_phonons'_scattering": "Its phonons weren't calculated, so its stability is unchecked too.", "Hall_coefficient_at_295_K_for_assumed_scattering_1e-10_m3_C": {"r²SCAN": {"equal_mean_free_paths": {"field along a": 2.4, "field along c": 6.69, "mean": 3.83}, "equal_relaxation_times": {"field along a": 1.69, "field along c": 4.53, "mean": 2.63}}, "PBEsol": {"equal_mean_free_paths": {"field along a": 2.4, "field along c": 6.5, "mean": 3.76}, "equal_relaxation_times": {"field along a": 1.73, "field along c": 4.76, "mean": 2.74}}, "LAK": {"equal_mean_free_paths": {"field along a": 2.44, "field along c": 6.89, "mean": 3.92}, "equal_relaxation_times": {"field along a": 1.73, "field along c": 4.21, "mean": 2.56}}, "HSE06": {"equal_mean_free_paths": {"field along a": 2.42, "field along c": 6.88, "mean": 3.9}, "equal_relaxation_times": {"field along a": 1.75, "field along c": 4.38, "mean": 2.62}}}, "its_mean_for_equal_paths": {"sign": "All 4 methods with a value have it positive, though they share that assumption.", "range_across_methods_1e-10_m3_C": 0.16, "as_percent_of_their_mean_size": 4.2}, "from_that_mean": {"r²SCAN": {"sign": "as of holes", "Hall_density_1e22_per_cm3": 1.63, "Hall_density_per_atom": 0.263, "Hall_mobility_for_each_nm_of_path_cm2_V_s": 2.26}, "PBEsol": {"sign": "as of holes", "Hall_density_1e22_per_cm3": 1.66, "Hall_density_per_atom": 0.268, "Hall_mobility_for_each_nm_of_path_cm2_V_s": 2.24}, "LAK": {"sign": "as of holes", "Hall_density_1e22_per_cm3": 1.59, "Hall_density_per_atom": 0.258, "Hall_mobility_for_each_nm_of_path_cm2_V_s": 2.29}, "HSE06": {"sign": "as of holes", "Hall_density_1e22_per_cm3": 1.6, "Hall_density_per_atom": 0.259, "Hall_mobility_for_each_nm_of_path_cm2_V_s": 2.28}}, "by_band_in_r²SCAN_for_equal_paths": {"about": "The bands near the Fermi level, upwards in energy, but for those with next to no part. Two that a screw axis sticks together on a face of the zone count as one.", "bands": [{"percent_of_the_conductivity": 6.0, "part_of_the_mean_Hall_coefficient_1e-10_m3_C": 1.17}, {"percent_of_the_conductivity": 15.5, "part_of_the_mean_Hall_coefficient_1e-10_m3_C": 1.46}, {"percent_of_the_conductivity": 78.6, "part_of_the_mean_Hall_coefficient_1e-10_m3_C": 1.21}]}, "magnetoresistance": {"about": "The rise of the resistivity in a field, in % and to no finer than 0.001, for equal paths. It depends only on the field times the path. A mean is over fields and currents along x, y and z. These values have no lab check.", "transverse_mean": {"r²SCAN": {"100 T nm": 0.92, "1000 T nm": 19.0}, "PBEsol": {"100 T nm": 0.93, "1000 T nm": 19.0}, "LAK": {"100 T nm": 0.91, "1000 T nm": 18.0}, "HSE06": {"100 T nm": 0.93, "1000 T nm": 18.0}}, "longitudinal_mean": {"r²SCAN": {"100 T nm": 0.38, "1000 T nm": 13.0}, "PBEsol": {"100 T nm": 0.38, "1000 T nm": 13.0}, "LAK": {"100 T nm": 0.37, "1000 T nm": 13.0}, "HSE06": {"100 T nm": 0.37, "1000 T nm": 13.0}}, "in_r²SCAN_at_100_T_nm": {"field along x": {"current along x": 0.42, "current along y": 0.69, "current along z": 1.1}, "field along y": {"current along x": 0.7, "current along y": 0.39, "current along z": 1.1}, "field along z": {"current along x": 0.99, "current along y": 0.99, "current along z": 0.32}}}, "Fermi_surface": {"r²SCAN": {"rho_lambda_1e-16_ohm_m2": {"along a": 16.2, "along c": 18.8, "mean": 17.0}, "mean_speed_1e5_m_s": 9.94, "ballistic_conductance_1e15_S_m2": {"(0001)": 0.405, "(10-10)": 0.452, "(11-20)": 0.444, "(10-11)": 0.439}}, "PBEsol": {"rho_lambda_1e-16_ohm_m2": {"along a": 15.9, "along c": 18.8, "mean": 16.8}, "mean_speed_1e5_m_s": 9.38, "ballistic_conductance_1e15_S_m2": {"(0001)": 0.406, "(10-10)": 0.458, "(11-20)": 0.45, "(10-11)": 0.444}}, "LAK": {"rho_lambda_1e-16_ohm_m2": {"along a": 16.4, "along c": 18.8, "mean": 17.1}, "mean_speed_1e5_m_s": 10.1, "ballistic_conductance_1e15_S_m2": {"(0001)": 0.405, "(10-10)": 0.446, "(11-20)": 0.438, "(10-11)": 0.434}}, "HSE06": {"rho_lambda_1e-16_ohm_m2": {"along a": 16.4, "along c": 18.8, "mean": 17.1}, "mean_speed_1e5_m_s": 10.7, "ballistic_conductance_1e15_S_m2": {"(0001)": 0.405, "(10-10)": 0.447, "(11-20)": 0.439, "(10-11)": 0.434}}}, "at_0_K": {"Hall_coefficient_1e-10_m3_C": {"r²SCAN": {"equal_mean_free_paths": {"field along a": 2.4, "field along c": 6.68, "mean": 3.83}, "equal_relaxation_times": {"field along a": 1.68, "field along c": 4.53, "mean": 2.63}}}, "largest_change_of_a_component_with_finer_meshes_and_sheets_in_r²SCAN": {"equal_mean_free_paths": {"1e-10_m3_C": 0.004, "percent_of_the_largest_component": 0.1}, "equal_relaxation_times": {"1e-10_m3_C": 0.007, "percent_of_the_largest_component": 0.2}}}, "copper_calculated_likewise": {"Hall_coefficient_at_295_K_1e-10_m3_C": {"with_the_phonons'_scattering": {"r²SCAN": -0.399, "PBEsol": -0.389, "RPBE": -0.477}, "equal_mean_free_paths": {"r²SCAN": -0.357, "PBEsol": -0.358, "LAK": -0.35, "HSE06": -0.375}, "equal_relaxation_times": {"r²SCAN": -0.452, "PBEsol": -0.453, "LAK": -0.444, "HSE06": -0.472}}, "transverse_magnetoresistance_at_100_T_nm_percent": {"r²SCAN": 0.027, "PBEsol": 0.027, "LAK": 0.027, "HSE06": 0.028}}, "structure_in_r²SCAN": {"conventional_cell": {"lengths_A": [4.4506, 4.4506, 14.1535], "angles_deg": [90.0, 90.0, 120.0]}, "primitive_vectors_A": [[2.2253, 1.2848, 4.7178], [-2.2253, 1.2848, 4.7178], [0.0, -2.5695, 4.7178]], "fractional_sites": [["Li", 0.0, 0.0, 0.0], ["Li", 0.4032, 0.4032, 0.4032], ["Li", 0.5968, 0.5968, 0.5968], ["Al", 0.1962, 0.1962, 0.1962], ["Al", 0.8038, 0.8038, 0.8038]]}, "run_times": ["r²SCAN relaxation of the crystal, with a search for lower electronic states, in our DFT code (5 atoms): 25 s on 32 vCPUs (AMD EPYC).", "r²SCAN Fermi sheets at 295 K, with their orbits in a magnetic field, in our DFT code (5 atoms): 243 s on 16 vCPUs (Intel Xeon).", "r²SCAN Fermi sheets at 0 K, with their orbits in a magnetic field, in our DFT code, 2 runs (5 atoms): 13 to 27 s each on 16 vCPUs (AMD EPYC).", "PBEsol Fermi sheets at 295 K, with their orbits in a magnetic field, in our DFT code (5 atoms): 65 s on 16 vCPUs (Intel Xeon).", "LAK Fermi sheets at 295 K, with their orbits in a magnetic field, in our DFT code (5 atoms): 178 s on 16 vCPUs (Intel Xeon).", "HSE06 Fermi sheets at 295 K, with their orbits in a magnetic field, in our DFT code (5 atoms): 117 s on 16 vCPUs (Intel Xeon)."]}